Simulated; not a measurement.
{"formula": "CaPbMnBr6", "space_group": "P-31c", "property": "magnetic ground state among collinear orders", "method": {"name": "r²SCAN+U+rVV10 (U = 1.7 eV on Mn)", "program": "dft", "known_error": "On oxides and halides with a U in our tests, it told rightly whether a magnet has a net moment or is an antiferromagnet in 158 of 184, missed measured ordered moments by 0.3 μB on average, and gave an order to 10 of 11 that really have none. Its competing phases and elements may have used any of our builds. Put on one zero, their energies agreed within 0.13 meV per atom in nine of ten, but about one magnetic run in fifty ended in another state."}, "notes": ["The moments are spins alone, and a site's is that within a sphere whose radius is about 0.4 of its atom's shortest bond.", "The values with spin–orbit coupling rest on a further run, with no atom moved and the spins started along c. All the others leave it out.", "In our tests on five chlorides and bromides, the gap in r²SCAN with a U was up to 1.5 eV too narrow.", "With spin–orbit coupling a gap in r²SCAN+U+rVV10 is usually too narrow, so it needn't be nearer the real one than the gap without."], "caution": "Some of these results are doubtful; see the notes after them.", "structure": {"cell": {"a": 7.121, "c": 12.899}, "sites": [["Ca", "2c", "1/3", "2/3", 0.25], ["Pb", "2b", 0, 0, 0], ["Mn", "2d", "2/3", "1/3", 0.25], ["Br", "12i", 0.0193, 0.3645, 0.6288]], "relaxed_in": "r²SCAN+U+rVV10 (U = 1.7 eV on Mn)", "starting_structure": "a calculated one from the Alexandria database"}, "values": {"magnetic_order": "antiferromagnetic", "kind_of_order_is_decided_in_this_method": true, "net_moment_μB_per_formula_unit": 0.0, "site_moments_μB": {"Mn": [4.56, -4.56]}, "with_spin_orbit": {"sizes_of_spin_moments_μB": {"Mn": 4.56}}, "without_it_on_the_same_k_points": {"sizes_of_spin_moments_μB": {"Mn": 4.56}}, "list_of_orders": [{"order": "the ground state's order (spins opposed in none of the Mn–Mn pairs at 7.12 Å and all at 7.65 Å)", "energy_meV_per_magnetic_atom": -1.6}, {"order": "spins opposed in 2/3 of the Mn–Mn pairs at 7.12 Å and 1/3 at 7.65 Å", "energy_meV_per_magnetic_atom": -1.6}, {"order": "spins opposed in 2/3 of the Mn–Mn pairs at 7.12 Å and half at 7.65 Å", "energy_meV_per_magnetic_atom": -0.7}, {"order": "spins opposed in none of the Mn–Mn pairs at 7.12 Å and half at 7.65 Å", "energy_meV_per_magnetic_atom": -0.6}, {"order": "parallel spins", "energy_meV_per_magnetic_atom": 0}]}, "ground_state": {"method": "r²SCAN+U+rVV10", "program": "dft", "energy_above_hull_meV_per_atom": 31}, "notes_on_the_results": {"notes": ["By their coarse meshes of k-points, the list's energies can be several meV off.", "Spins are parallel out to 7.12 Å, and opposed in all of the Mn–Mn pairs at 7.65 Å and in all at 10.45 Å. The spins form alternating (001) layers, 6.4 Å apart. With its spins parallel, the net moment is 5.00 μB per formula unit, which counts the spin outside the spheres too. The spins lie 7.1 Å or more apart and hardly couple, so they would be paramagnetic at all but the lowest temperatures.", "This is the lowest state found from six collinear starts. The list's distances and energies, per Mn, are from rougher runs with fewer k-points, on the structure relaxed from parallel spins. With the full k-points, and relaxed only where that promised a gain, this state lies 1.2 meV per Mn below parallel spins. Relaxing this order promised next to no gain, so its structure is the one to which the parallel start relaxed. The list leaves out further states, from −0.3 up."]}}